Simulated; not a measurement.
{"formula": "Ba2Se3", "space_group": "C2/m", "property": "lattice thermal conductivity", "of": {"temperature_K": 300}, "method": {"name": "the phonons' Boltzmann equation with three-phonon, four-phonon and isotope scattering, and wave-like tunnelling between branches, on forces from r²SCAN+rVV10", "program": "The DFT code, phono3py 4.13 and FourPhonon 1.3, with our own scripts for the force constants", "known_error": "In our tests near 300 K, some in PBEsol, crystals that were too anharmonic for this method or had imaginary modes came out at 0.3 to 4 times the measured value."}, "notes": ["An element's sites are numbered in the order in which the structure lists them.", "Wavevectors q are in the reciprocal axes of the conventional cell.", "The remaining notes are on the crystal's structure and ground state.", "The gap in r²SCAN+rVV10 is typically 20 to 30% too narrow, by our tests."], "caution": "Some of these results are doubtful; see the notes after them.", "structure": {"cell": {"a": 8.2, "b": 6.224, "c": 6.689, "beta": 100.14}, "sites": [["Ba", "4i", 0.3171, 1, 0.7666], ["Se", "2a", 0, 1, 0], ["Se", "4i", 0.287, 1, 0.2739]], "relaxed_in": "r²SCAN+rVV10", "starting_structure": "a calculated one from the Alexandria database"}, "values": {"conductivity_W_per_m_K": null}, "ground_state": {"method": "r²SCAN+rVV10", "program": "dft", "energy_above_hull_meV_per_atom": 70, "magnetic_order": "none"}, "notes_on_the_results": {"notes": ["The conductivity isn't settled, since at 300 K the calculated widths of its phonons are on average 22.2% of their frequencies, counting none as over 100%, and we trust this perturbation theory only up to 8%. Without four-phonon scattering, whose calculated rates are unsure once they are so high, the mean width would be 9.6%. The fitted force constants give no imaginary phonon.", "The solution itself came to 0.79 W/(m K), as a mean over directions. That and the figures below may be far off, and count as no values. In our tests, crystals that were too anharmonic mostly came out at 0.4 to 0.9 times their measured conductivities, but CuI at 4 times. The force constants were fitted to the forces in 218 randomly displaced supercells, with Born charges found by perturbation theory with r²SCAN.", "By direction, the solution came to 0.64 W/(m K) along a, 0.96 along b and 0.81 along c, and its principal values are 0.54, 0.87 and 0.96. The lowest lies 23° from the normal to b and c.", "The heat capacity is 1.21 MJ/(m³ K). In displacements as large as classical thermal motion's, the cubic forces are 21% of the harmonic ones. The strongest bonds set that figure, which says little of a loosely held atom. Over all the modes, most of which carry little heat, the phonons' widths are on average 22.2% of their frequencies, and would be 9.6% without four-phonon scattering. Four-phonon collisions make 39% of the scattering of those that carry the heat.", "Half of the heat is carried by phonons below 22 cm⁻¹, and nine tenths below 94, in a spectrum that reaches 184. Half is carried by free paths of over 19 nm, in modes that hold 0.34% of the heat capacity. Half is carried by phonons that are faster than 2.0 km/s, and half by those that live longer than 7.6 ps. These medians follow whichever modes still carry the heat, so more scattering can raise them.", "By frequency, in steps of 20 cm⁻¹ from zero, the shares of the heat are 46, 21, 7, 10, 7 and 4%, with 4% above 120. By branch, counted from the lowest at each wavevector, the first 6 carry 13, 48, 13, 4, 6 and 5%, and the other 9 together 12%.", "These are the 8 modes with the largest shares of the heat on this mesh of 2,574 wavevectors, each with its number of equivalent wavevectors, its frequency, speed and lifetime, and their joint share: branch 2 at q = (0, 1/13, 0), ×2, 9 cm⁻¹, 2.1 km/s, 450 ps, 10.9%; branch 2 at q = (1/9, 0, −1/11), ×2, 12 cm⁻¹, 2.0 km/s, 260 ps, 6.3%; branch 2 at q = (0, 0, 1/11), ×2, 7 cm⁻¹, 2.0 km/s, 190 ps, 5.1%; branch 2 at q = (0, 2/13, 0), ×2, 17 cm⁻¹, 2.0 km/s, 120 ps, 2.1%; branch 2 at q = (1/9, 0, −2/11), ×2, 19 cm⁻¹, 1.9 km/s, 110 ps, 1.9%; branch 3 at q = (1/9, 1/13, 0), ×4, 19 cm⁻¹, 3.5 km/s, 14 ps, 1.8%; branch 1 at q = (1/9, 0, 0), ×2, 4 cm⁻¹, 2.1 km/s, 61 ps, 1.7%; branch 3 at q = (0, 1/13, 0), ×2, 17 cm⁻¹, 4.0 km/s, 17 ps, 1.5%. The modes nearest Γ also stand for the longer waves that the mesh misses, so their shares, and those of the lowest frequencies, depend on the mesh. The four-phonon rates are sampled at random, so the lifetime and share of a mode that is scattered mostly that way can be far off.", "It would be 68% higher without four-phonon scattering, the same with one isotope of each element, and the same by relaxation times. Tunnelling between modes gives 26% of it, or 0.20 W/(m K), which is left out of the shares of the heat above. Our own correction for the longest sound waves, which phono3py's mesh samples poorly, gives 11% of the conductivity. In grains of 100 nm, whose walls scatter every phonon, it is 0.59 W/(m K), or 75% as much. That includes 0.20 W/(m K) of tunnelling, which was calculated again with the walls' scattering added to the modes' widths. Of the heat in those grains, tunnelling aside, half is carried below 37 cm⁻¹ and nine tenths below 105, and the lowest three branches carry 61%. With tunnelling, the conductivity within such a grain is 0.52 W/(m K) along a, 0.67 along b and 0.59 along c. Tunnelling isn't calculated again for the mean values without four-phonon scattering and with one isotope of each element, but is held at 0.20 W/(m K).", "By the fitted force constants, the lowest optical mode at Γ is 51 cm⁻¹, with 88% of its kinetic energy on Se (84% on Se1) and 12% on Ba; and the lowest mode of the waves that double the cell, at q = (0, 0, 1/2), is 11 cm⁻¹, moving the atoms mostly along a, with 59% of its kinetic energy on Se (37% on Se1 and 22% on Se2) and 41% on Ba. Under 40 cm⁻¹ the fit can be off by tens of cm⁻¹, and can hide a weak instability. A mode can be low because its atoms are heavy, so these shares needn't show which atom is held most loosely.", "At 300 K its phonons are strongly damped. Heat then also shifts their frequencies, which is left out, and can change the value by a third or more.", "A separate calculation of its harmonic spectrum, by frozen waves, found no imaginary mode at its own wavevectors.", "The remaining notes are on the crystal's structure and ground state.", "The crystal's relaxation began in space group P-1 with 5 atoms in the primitive cell, and ended within 0.03 Å of the higher symmetry of space group C2/m."]}, "run_times": {"this_property": ["Drawing of randomly displaced supercells: 2 s on 4 vCPUs (AMD EPYC).", "r²SCAN+rVV10 single point, 222 runs: from 9 s (30 atoms, 2×2×2 k-mesh) to 30 s (30 atoms, 30 k-points) on 16 vCPUs (AMD EPYC), summing to 55 min.", "r²SCAN DFPT permittivity and Born charges with their ground state (5 atoms, 90 k-points, 7×7×7 k-mesh for the density and further k-points of its own for the field's response): 61 s on 16 vCPUs (AMD EPYC).", "phono3py and FourPhonon, phonon Boltzmann transport with three-phonon scattering and randomly sampled four-phonon processes, after a fit of force constants to given forces (5 atoms, 2,574 three-phonon q-points): 6.4 min on 16 vCPUs (AMD EPYC).", "Together these used 17 vCPU-hours."]}}